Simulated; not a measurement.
{"formula": "CaAl2O(BO3)2", "space_group": "R32", "property": "orbital make-up of the electronic states", "method": {"name": "r²SCAN, with Löwdin's projections of the states", "program": "our DFT code", "known_error": "In our tests on 61 crystals, our DFT code and VASP agreed within 0.05 eV on a centre and 1 point on a share nine times in ten, but another choice of orbitals often changes a share by 10 to 60% of itself, and typically moves a centre by 0.1 eV, or by 0.3 for an early metal's d and 0.7 for a metal's p."}, "notes": ["Our DFT code projects the states on free atoms' orbitals, made orthogonal by Löwdin's method, and our own script averages over energy, so counts and shares are approximate.", "A shell's centre is the mean energy of the middle 80% of its filled states, over all its element's atoms, and its marks are the means around their 10% and 90% points. Its count includes its share of the bonds, so a formally empty shell has one too.", "What a shell has below the lowest energy that is counted, as in the 2s bands of N, O and F, is left out, so its count can be short.", "Energies are from the valence-band top, and states are counted down to −12 eV. A shell may have gaps between its marks, so its centre is a mean and needn't be a level. Weight in a distant band can pull a mark far out, and the centre too.", "The shares of the highest filled and the lowest empty state are means over any states that are degenerate with them. Those within 0.3 eV can differ, since a flatter band nearby can outweigh that state.", "The empty d shell of Ca is projected on for the shares, and not for the counts.", "The d shell of Ca is wide enough to take in part of the neighbours' states, so its weight in the filled states can be too high.", "The remaining notes are on the crystal's structure and ground state.", "The gap in r²SCAN is typically 20 to 30% too narrow, by our tests."], "caution": "Some of these results are doubtful; see the notes after them.", "structure": {"cell": {"a": 4.802, "c": 23.599}, "sites": [["Ca", "3a", 0, 0, 0], ["Al", "6c", 0, 0, 0.4289], ["B", "6c", 0, 0, 0.2675], ["O", "3b", 0, 0, 0.5], ["O", "18f", 0.0314, 0.4011, 0.9362]], "relaxed_in": "r²SCAN", "starting_structure": "a calculated one from the Open Quantum Materials Database"}, "values": {"filled_shells": {"Al 3p": {"electrons_per_atom": 0.7, "centre_eV": -3.34, "lower_mark_eV": -6.1, "upper_mark_eV": -0.5}, "B 2p": {"electrons_per_atom": 1.0, "centre_eV": -4.59, "lower_mark_eV": -5.8, "upper_mark_eV": -3.1}, "O 2p": {"electrons_per_atom": 5.1, "centre_eV": -2.67, "lower_mark_eV": -6.1, "upper_mark_eV": -0.4}}, "shares_within_0.3_eV_of_the_valence_band_top_percent": {"O 2p": 94, "Al 3p": 4, "the rest": 2}, "shares_within_0.3_eV_of_the_conduction_band_bottom_percent": {"Al 3p": 9, "Ca 3d": 2, "B 2p": 2, "O 2p": 2, "the rest": 86}, "shares_of_the_highest_filled_state_percent": {"O 2p": 96, "Al 3p": 3, "the rest": 1}, "shares_of_the_lowest_empty_state_percent": {"Al 3p": 6, "Ca 3d": 2, "B 2p": 2, "the rest": 90}}, "ground_state": {"method": "r²SCAN", "program": "our DFT code", "energy_above_hull_meV_per_atom": 28, "magnetic_order": "none"}, "notes_on_the_results": {"notes": ["The rest of the states lies in shells that aren't named, such as most elements' outer s, or in no orbital, as between the atoms. At the conduction-band bottom it is so large that the named shells are a poor description. Most metals' empty p shells aren't projected on, so their neighbours' counts and shares take in part of that weight.", "The remaining notes are on the crystal's structure and ground state.", "Another structure of this formula, one from the Materials Project in space group R-3c, lies 8 meV per atom below the crystal."]}, "run_times": {"this_property": ["Our DFT code, r²SCAN single point with density of states, 2 runs (12 atoms, 6×6×6 k-mesh, 14×14×14 k-mesh for the density of states): 23 s each on 16 vCPUs (AMD EPYC).", "Of these, the runs added for the analysis of the shells (methods run: r²SCAN) used 6.1 vCPU-minutes.", "Of these, the runs added for the analysis of the band edges (methods run: r²SCAN) used 6.1 vCPU-minutes.", "A calculation may also rest on runs that weren't added for it."]}}